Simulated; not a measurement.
{"formula": "GdSbI6", "space_group": "C2", "property": "orbital make-up of the electronic states", "method": {"name": "r²SCAN+rVV10, with Löwdin's projections of the states", "program": "our DFT code", "known_error": "In our tests on 61 crystals, our DFT code and VASP agreed within 0.05 eV on a centre and 1 point on a share nine times in ten, but another choice of orbitals often changes a share by 10 to 60% of itself, and typically moves a centre by 0.1 eV, or by 0.3 for an early metal's d and 0.7 for a metal's p."}, "notes": ["Our DFT code projects the states on free atoms' orbitals, made orthogonal by Löwdin's method, and our own script averages over energy, so counts and shares are approximate.", "A shell's centre is the mean energy of the middle 80% of its filled states, over all its element's atoms, and its marks are the means around their 10% and 90% points. Its count includes its share of the bonds, so a formally empty shell has one too.", "r²SCAN puts Gd's filled 4f states about 3 eV too high, and its empty ones too low.", "Energies are from the valence-band top, and states are counted down to −12 eV, or −17 for Gd 5d, Sb 5s, Sb 5p and I 5p. A shell may have gaps between its marks, so its centre is a mean and needn't be a level. Weight in a distant band can pull a mark far out, and the centre too.", "The shares of the highest filled and the lowest empty state are means over any states that are degenerate with them. Those within 0.3 eV can differ, since a flatter band nearby can outweigh that state.", "The rest of the states lies in shells that aren't named, such as most elements' outer s, or in no orbital, as between the atoms. Most metals' empty p shells aren't projected on, so their neighbours' counts and shares take in part of that weight.", "The d shell of Gd is wide enough to take in part of the neighbours' states, so its weight in the filled states can be too high.", "These states are calculated without spin–orbit coupling, which would split Gd 4f, I 5p and Sb 5p.", "The remaining notes are on the crystal's structure and ground state.", "The gap of a halide in r²SCAN+rVV10 is typically 25 to 35% too narrow, by our tests.", "With spin–orbit coupling a gap in r²SCAN+rVV10 is usually too narrow, so it needn't be nearer the real one than the gap without.", "r²SCAN+rVV10 can choose the wrong magnetic order, or give one to a crystal that really has none."], "caution": "The crystal's structure or ground state is in some doubt; see the notes after the results.", "values": {"filled_shells": {"Gd 5d": {"electrons_per_atom": 1.8, "centre_eV": null, "lower_mark_eV": null, "upper_mark_eV": -0.9}, "Gd 4f": {"electrons_per_atom": 7.1, "centre_eV": -4.81, "lower_mark_eV": -4.8, "upper_mark_eV": -4.8}, "Sb 5s": {"electrons_per_atom": 2.0, "centre_eV": -8.03, "lower_mark_eV": -12.2, "upper_mark_eV": -0.5}, "Sb 5p": {"electrons_per_atom": 2.4, "centre_eV": null, "lower_mark_eV": null, "upper_mark_eV": -2.5}, "I 5p": {"electrons_per_atom": 5.2, "centre_eV": -1.64, "lower_mark_eV": -3.3, "upper_mark_eV": -0.6}}, "shares_within_0.3_eV_of_the_valence_band_top_percent": {"I 5p": 82, "Sb 5s": 14, "Gd 5d": 3, "Gd 4f": 1, "the rest": 1}, "shares_within_0.3_eV_of_the_conduction_band_bottom_percent": {"Gd 4f": 96, "I 5p": 2, "Sb 5p": 1, "the rest": 1}, "shares_of_the_highest_filled_state_percent": {"I 5p": 82, "Sb 5s": 14, "Gd 5d": 3, "the rest": 1}, "shares_of_the_lowest_empty_state_percent": {"Gd 4f": 87, "Sb 5p": 7, "I 5p": 4, "the rest": 2}, "other_spins_edge_below_the_valence_band_top_eV": 0.02, "other_spins_edge_above_the_conduction_band_bottom_eV": 0.32, "top_and_bottom_have_opposite_spins": true}, "structure": {"cell": {"a": 7.519, "b": 13.012, "c": 7.381, "beta": 109.67}, "sites": [["Gd", "2a", 0, 0, 0], ["Sb", "2a", 0, 0.6667, 0], ["I", "4c", 0.2426, 0.8324, 0.2557], ["I", "4c", 0.246, 0.6648, 0.7494], ["I", "4c", 0.2499, 0.0036, 0.7484]], "relaxed_in": "r²SCAN+rVV10", "starting_structure": "a calculated one from the Open Quantum Materials Database"}, "ground_state": {"method": "r²SCAN+rVV10", "program": "our DFT code", "energy_above_hull_meV_per_atom": 4, "magnetic_order": "ferromagnetic", "kind_of_order_is_decided_in_this_method": false}, "notes_on_the_results": {"notes": ["Part of Gd 5d lies far down, among the s bands, which pull its lower mark down to −10.9 eV, and can pull its centre too, which comes out at −2.78 eV, so neither is given as a value.", "Part of Sb 5p lies far down, among the s bands, which pull its lower mark down to −9.9 eV, and can pull its centre too, which comes out at −3.87 eV, so neither is given as a value.", "The remaining notes are on the crystal's structure and ground state.", "The magnetic order is undecided, since the lowest states are too close to rank with confidence. The spins lie 7.4 Å or more apart and hardly couple, so they would be paramagnetic at all but the lowest temperatures."]}, "run_times": {"this_property": ["Our DFT code, r²SCAN+rVV10 single point with density of states (8 atoms, 4×4×4 k-mesh, 648-point k-mesh for the density of states, spin-polarised): 2.5 min on 16 vCPUs (AMD EPYC)."]}}